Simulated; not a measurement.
{"material": "amorphous Al₀.₈B₀.₂O₁.₅ on GaN", "family": "amorphous insulators on GaN and silicon carbide", "design": {"channel": "GaN", "host": "Al", "guest": "B", "share": 0.2, "nitrogen": 0}, "what": "one periodic stack of amorphous Al₀.₈B₀.₂O₁.₅ and GaN(0001), with two interfaces", "formula": "Al40Ga120B10H18N120O84", "method": "Quenched from the melt with the learned potential PET-MAD, and partly relaxed in r²SCAN with the channel's inner planes held. The barriers use this stack's line-up, HSE06 edges for the channel, and dielectric-dependent PBE0 edges for the vibrating glass. The channel is two mirrored halves, whose backs are capped with hydrogen and face each other across a gap.", "check_against_measurements": {"summary": "Barriers for holes were compared with 18 photoemission values from three groups, mostly of simple oxides on GaN. A change of insulator within one group's values was 0.63 eV off, against 1.03 eV for predicting no change, but among the metal oxides alone it was hardly better than predicting no change. Barriers for electrons failed the same check (1.6 eV off, no better than no change), and oxynitrides, the interface's own dipole and the other properties are unchecked.", "properties": {"barrier for holes": {"bar": "missed, with an error in a change of 0.63 eV, where 0.5 was allowed and predicting no change gives 1.03", "least_change_taken_as_resolved": "0.65 eV"}}, "failed": {"barrier for electrons": "an error in a change of 1.63 eV, against a bar of 0.50 and 1.60 for predicting no change"}}, "known_limit": "Against 12 measured cases on GaN and SiC, ten of this method's conduction edges were within about 0.8 eV, as often high as low. MgO's was about 3 eV too low, and that of an oxide of Al and Ti 1.5 eV too high. So a change in the barrier for electrons between insulators was no better than predicting none.", "caveats": ["By our own rule, a cell is partly crystallised if its cations' strongest Bragg peak is over half a perfect crystal's. Glassy ones have 0.15 to 0.4 of it, and some lie between.", "The hybrid's gaps of these glasses can miss those of real films by about 2 eV either way. Silica's is 9.9 eV against a measured 8.9 (Afanas'ev and Stesmans, 2000), and MgO's barriers on GaN are 2.3 eV for holes and 0.1 for electrons, against a measured 1.2 and 2.8 (Supardan and colleagues, 2019)."], "against_photoemission": "This very pair wasn't compared. In the check's Al₂O₃ on GaN, the insulator's conduction edge over the channel's valence edge is 0.13 eV above the median of 3 series of measurements (whose values span 0.8 eV), and the barrier for holes is within 0.1 eV of the median of 2 series of measurements (whose values span 0.8 eV). This design may miss by another amount.", "quench_ps": 13.8, "partly_crystallised": false, "strongest_bragg_peak_of_the_cations": 0.174, "barriers_ev": {"electrons": 3.139, "holes": 1.389}, "r2scan_gap_at_one_k_point_ev": 2.134, "largest_force_left_ev_angstrom": 0.068, "structure_from_learned_potential": {"lattice_angstrom": [[9.567, 5.524, 0.0], [-9.567, 5.524, 0.0], [0.0, 0.0, 45.129]], "sites_fractional": [["Ga", 0.9982, 0.4964, 0.6219], ["Ga", 0.1657, 0.833, 0.6242], ["Ga", 0.0039, 1.0, 0.6231], ["Ga", 0.1758, 0.3341, 0.6207], ["Ga", 0.3321, 0.6712, 0.6216], ["Ga", 0.3421, 0.1718, 0.6239], ["Ga", 0.5019, 0.5022, 0.6206], ["Ga", 0.6652, 0.8428, 0.6228], ["Ga", 0.5107, 0.0133, 0.6239], ["Ga", 0.6715, 0.3381, 0.6202], ["Ga", 0.8234, 0.6639, 0.6189], ["Ga", 0.8486, 0.17, 0.6186], ["N", 0.1636, 0.6675, 0.6087], ["N", 0.3359, 0.0009, 0.6104], ["N", 0.1719, 0.1629, 0.6075], ["N", 0.3365, 0.5064, 0.6078], ["N", 0.4984, 0.8409, 0.6081], ["N", 0.5014, 0.3355, 0.6064], ["N", 0.6598, 0.6745, 0.6062], ["N", 0.8373, 0.9963, 0.607], ["N", 0.678, 0.1717, 0.607], ["N", 0.8368, 0.5028, 0.6066], ["N", 0.9993, 0.8309, 0.609], ["N", 0.0111, 0.3383, 0.6064], ["Ga", 0.166, 0.6669, 0.5648], ["Ga", 0.334, 0.0004, 0.5655], ["Ga", 0.1675, 0.1655, 0.5645], ["Ga", 0.3339, 0.5011, 0.5643], ["Ga", 0.5002, 0.8347, 0.5647], ["Ga", 0.4994, 0.3331, 0.5638], ["Ga", 0.6649, 0.6681, 0.5636], ["Ga", 0.8337, 0.9982, 0.564], ["Ga", 0.6676, 0.1668, 0.564], ["Ga", 0.8338, 0.4999, 0.5637], ["Ga", 0.0006, 0.8336, 0.5648], ["Ga", 0.0018, 0.3344, 0.5636], ["N", 0.0, 0.5, 0.55], ["N", 0.1667, 0.8333, 0.55], ["N", 0.0, 0.0, 0.55], ["N", 0.1667, 0.3333, 0.55], ["N", 0.3333, 0.6667, 0.55], ["N", 0.3333, 0.1667, 0.55], ["N", 0.5, 0.5, 0.55], ["N", 0.6667, 0.8333, 0.55], ["N", 0.5, 0.0, 0.55], ["N", 0.6667, 0.3333, 0.55], ["N", 0.8333, 0.6667, 0.55], ["N", 0.8333, 0.1667, 0.55], ["Ga", 0.0, 0.5, 0.5066], ["Ga", 0.1667, 0.8333, 0.5066], ["Ga", 0.0, 0.0, 0.5066], ["Ga", 0.1667, 0.3333, 0.5066], ["Ga", 0.3333, 0.6667, 0.5066], ["Ga", 0.3333, 0.1667, 0.5066], ["Ga", 0.5, 0.5, 0.5066], ["Ga", 0.6667, 0.8333, 0.5066], ["Ga", 0.5, 0.0, 0.5066], ["Ga", 0.6667, 0.3333, 0.5066], ["Ga", 0.8333, 0.6667, 0.5066], ["Ga", 0.8333, 0.1667, 0.5066], ["N", 0.1667, 0.6667, 0.4924], ["N", 0.3333, 1.0, 0.4924], ["N", 0.1667, 0.1667, 0.4924], ["N", 0.3333, 0.5, 0.4924], ["N", 0.5, 0.8333, 0.4924], ["N", 0.5, 0.3333, 0.4924], ["N", 0.6667, 0.6667, 0.4924], ["N", 0.8333, 1.0, 0.4924], ["N", 0.6667, 0.1667, 0.4924], ["N", 0.8333, 0.5, 0.4924], ["N", 0.0, 0.8333, 0.4924], ["N", 1.0, 0.3333, 0.4924], ["Ga", 0.1667, 0.6667, 0.4491], ["Ga", 0.3333, 1.0, 0.4491], ["Ga", 0.1667, 0.1667, 0.4491], ["Ga", 0.3333, 0.5, 0.4491], ["Ga", 0.5, 0.8333, 0.4491], ["Ga", 0.5, 0.3333, 0.4491], ["Ga", 0.6667, 0.6667, 0.4491], ["Ga", 0.8333, 1.0, 0.4491], ["Ga", 0.6667, 0.1667, 0.4491], ["Ga", 0.8333, 0.5, 0.4491], ["Ga", 0.0, 0.8333, 0.4491], ["Ga", 1.0, 0.3333, 0.4491], ["N", 0.0, 0.5, 0.4349], ["N", 0.1667, 0.8333, 0.4349], ["N", 0.0, 0.0, 0.4349], ["N", 0.1667, 0.3333, 0.4349], ["N", 0.3333, 0.6667, 0.4349], ["N", 0.3333, 0.1667, 0.4349], ["N", 0.5, 0.5, 0.4349], ["N", 0.6667, 0.8333, 0.4349], ["N", 0.5, 0.0, 0.4349], ["N", 0.6667, 0.3333, 0.4349], ["N", 0.8333, 0.6667, 0.4349], ["N", 0.8333, 0.1667, 0.4349], ["Ga", 0.0, 0.5, 0.3915], ["Ga", 0.1667, 0.8333, 0.3915], ["Ga", 0.0, 0.0, 0.3915], ["Ga", 0.1667, 0.3333, 0.3915], ["Ga", 0.3333, 0.6667, 0.3915], ["Ga", 0.3333, 0.1667, 0.3915], ["Ga", 0.5, 0.5, 0.3915], ["Ga", 0.6667, 0.8333, 0.3915], ["Ga", 0.5, 0.0, 0.3915], ["Ga", 0.6667, 0.3333, 0.3915], ["Ga", 0.8333, 0.6667, 0.3915], ["Ga", 0.8333, 0.1667, 0.3915], ["N", 0.1667, 0.6667, 0.3773], ["N", 0.3333, 1.0, 0.3773], ["N", 0.1667, 0.1667, 0.3773], ["N", 0.3333, 0.5, 0.3773], ["N", 0.5, 0.8333, 0.3773], ["N", 0.5, 0.3333, 0.3773], ["N", 0.6667, 0.6667, 0.3773], ["N", 0.8333, 1.0, 0.3773], ["N", 0.6667, 0.1667, 0.3773], ["N", 0.8333, 0.5, 0.3773], ["N", 0.0, 0.8333, 0.3773], ["N", 1.0, 0.3333, 0.3773], ["H", 0.3333, 1.0, 0.3547], ["H", 0.1667, 0.1667, 0.3547], ["H", 0.3333, 0.5, 0.3547], ["H", 0.5, 0.8333, 0.3547], ["H", 0.6667, 0.6667, 0.3547], ["H", 0.6667, 0.1667, 0.3547], ["H", 0.8333, 0.5, 0.3547], ["H", 0.0, 0.8333, 0.3547], ["H", 1.0, 0.3333, 0.3547], ["Ga", 0.004, 0.4962, 0.9988], ["Ga", 0.1677, 0.8356, 0.0016], ["Ga", 0.0018, 0.9991, 0.001], ["Ga", 0.1658, 0.3285, 0.0019], ["Ga", 0.3429, 0.6765, 0.9989], ["Ga", 0.3311, 0.1686, 0.0019], ["Ga", 0.5013, 0.4992, 0.9989], ["Ga", 0.6708, 0.8336, 0.0008], ["Ga", 0.4972, 0.006, 0.0003], ["Ga", 0.6662, 0.3351, 0.9992], ["Ga", 0.8309, 0.6631, 0.9998], ["Ga", 0.8326, 0.1672, 0.0012], ["N", 0.1691, 0.6658, 0.0126], ["N", 0.3326, 0.0014, 0.0157], ["N", 0.1651, 0.1636, 0.0167], ["N", 0.334, 0.5033, 0.0124], ["N", 0.5068, 0.8419, 0.0141], ["N", 0.5006, 0.3323, 0.0147], ["N", 0.6669, 0.666, 0.0149], ["N", 0.8355, 0.0019, 0.0142], ["N", 0.6669, 0.1691, 0.0141], ["N", 0.8376, 0.4994, 0.0128], ["N", 0.9978, 0.8291, 0.0143], ["N", 0.9996, 0.3324, 0.015], ["Ga", 0.1669, 0.666, 0.057], ["Ga", 0.3337, 0.0005, 0.0582], ["Ga", 0.1665, 0.1659, 0.0587], ["Ga", 0.3341, 0.5008, 0.0568], ["Ga", 0.5012, 0.8347, 0.0575], ["Ga", 0.5003, 0.3333, 0.0575], ["Ga", 0.6666, 0.6663, 0.0577], ["Ga", 0.8338, 0.0004, 0.0576], ["Ga", 0.6665, 0.1672, 0.0575], ["Ga", 0.8342, 0.4999, 0.0569], ["Ga", 0.9994, 0.8325, 0.0576], ["Ga", 0.9999, 0.3334, 0.0579], ["N", 0.0, 0.5, 0.0717], ["N", 0.1667, 0.8333, 0.0717], ["N", 0.0, 0.0, 0.0717], ["N", 0.1667, 0.3333, 0.0717], ["N", 0.3333, 0.6667, 0.0717], ["N", 0.3333, 0.1667, 0.0717], ["N", 0.5, 0.5, 0.0717], ["N", 0.6667, 0.8333, 0.0717], ["N", 0.5, 0.0, 0.0717], ["N", 0.6667, 0.3333, 0.0717], ["N", 0.8333, 0.6667, 0.0717], ["N", 0.8333, 0.1667, 0.0717], ["Ga", 0.0, 0.5, 0.1151], ["Ga", 0.1667, 0.8333, 0.1151], ["Ga", 0.0, 0.0, 0.1151], ["Ga", 0.1667, 0.3333, 0.1151], ["Ga", 0.3333, 0.6667, 0.1151], ["Ga", 0.3333, 0.1667, 0.1151], ["Ga", 0.5, 0.5, 0.1151], ["Ga", 0.6667, 0.8333, 0.1151], ["Ga", 0.5, 0.0, 0.1151], ["Ga", 0.6667, 0.3333, 0.1151], ["Ga", 0.8333, 0.6667, 0.1151], ["Ga", 0.8333, 0.1667, 0.1151], ["N", 0.1667, 0.6667, 0.1293], ["N", 0.3333, 1.0, 0.1293], ["N", 0.1667, 0.1667, 0.1293], ["N", 0.3333, 0.5, 0.1293], ["N", 0.5, 0.8333, 0.1293], ["N", 0.5, 0.3333, 0.1293], ["N", 0.6667, 0.6667, 0.1293], ["N", 0.8333, 1.0, 0.1293], ["N", 0.6667, 0.1667, 0.1293], ["N", 0.8333, 0.5, 0.1293], ["N", 0.0, 0.8333, 0.1293], ["N", 1.0, 0.3333, 0.1293], ["Ga", 0.1667, 0.6667, 0.1726], ["Ga", 0.3333, 1.0, 0.1726], ["Ga", 0.1667, 0.1667, 0.1726], ["Ga", 0.3333, 0.5, 0.1726], ["Ga", 0.5, 0.8333, 0.1726], ["Ga", 0.5, 0.3333, 0.1726], ["Ga", 0.6667, 0.6667, 0.1726], ["Ga", 0.8333, 1.0, 0.1726], ["Ga", 0.6667, 0.1667, 0.1726], ["Ga", 0.8333, 0.5, 0.1726], ["Ga", 0.0, 0.8333, 0.1726], ["Ga", 1.0, 0.3333, 0.1726], ["N", 0.0, 0.5, 0.1868], ["N", 0.1667, 0.8333, 0.1868], ["N", 0.0, 0.0, 0.1868], ["N", 0.1667, 0.3333, 0.1868], ["N", 0.3333, 0.6667, 0.1868], ["N", 0.3333, 0.1667, 0.1868], ["N", 0.5, 0.5, 0.1868], ["N", 0.6667, 0.8333, 0.1868], ["N", 0.5, 0.0, 0.1868], ["N", 0.6667, 0.3333, 0.1868], ["N", 0.8333, 0.6667, 0.1868], ["N", 0.8333, 0.1667, 0.1868], ["Ga", 0.0, 0.5, 0.2302], ["Ga", 0.1667, 0.8333, 0.2302], ["Ga", 0.0, 0.0, 0.2302], ["Ga", 0.1667, 0.3333, 0.2302], ["Ga", 0.3333, 0.6667, 0.2302], ["Ga", 0.3333, 0.1667, 0.2302], ["Ga", 0.5, 0.5, 0.2302], ["Ga", 0.6667, 0.8333, 0.2302], ["Ga", 0.5, 0.0, 0.2302], ["Ga", 0.6667, 0.3333, 0.2302], ["Ga", 0.8333, 0.6667, 0.2302], ["Ga", 0.8333, 0.1667, 0.2302], ["N", 0.1667, 0.6667, 0.2444], ["N", 0.3333, 1.0, 0.2444], ["N", 0.1667, 0.1667, 0.2444], ["N", 0.3333, 0.5, 0.2444], ["N", 0.5, 0.8333, 0.2444], ["N", 0.5, 0.3333, 0.2444], ["N", 0.6667, 0.6667, 0.2444], ["N", 0.8333, 1.0, 0.2444], ["N", 0.6667, 0.1667, 0.2444], ["N", 0.8333, 0.5, 0.2444], ["N", 0.0, 0.8333, 0.2444], ["N", 1.0, 0.3333, 0.2444], ["H", 0.3333, 1.0, 0.267], ["H", 0.1667, 0.1667, 0.267], ["H", 0.3333, 0.5, 0.267], ["H", 0.5, 0.8333, 0.267], ["H", 0.6667, 0.6667, 0.267], ["H", 0.6667, 0.1667, 0.267], ["H", 0.8333, 0.5, 0.267], ["H", 0.0, 0.8333, 0.267], ["H", 1.0, 0.3333, 0.267], ["O", 0.7613, 0.2686, 0.7563], ["Al", 0.2146, 0.9202, 0.888], ["Al", 0.0491, 0.8862, 0.6877], ["O", 0.0882, 0.2292, 0.7652], ["O", 0.8578, 0.4526, 0.8966], ["O", 0.7965, 0.0046, 0.7577], ["O", 0.6514, 0.3405, 0.6597], ["O", 0.056, 0.7717, 0.8797], ["O", 0.0303, 0.9776, 0.7669], ["O", 0.9889, 0.9684, 0.9599], ["O", 0.6732, 0.0135, 0.7158], ["O", 0.693, 0.2163, 0.9051], ["O", 0.6165, 0.9696, 0.9196], ["O", 0.0451, 0.5271, 0.8488], ["O", 0.0238, 0.1623, 0.9163], ["O", 0.4326, 0.3672, 0.719], ["Al", 0.4972, 0.1668, 0.849], ["O", 0.6064, 0.4825, 0.9052], ["O", 0.8113, 0.6102, 0.8606], ["Al", 0.5038, 0.9463, 0.7363], ["B", 0.0695, 0.5008, 0.9295], ["O", 0.1556, 0.8278, 0.6676], ["O", 0.5603, 0.3299, 0.7699], ["Al", 0.1472, 0.4813, 0.7292], ["O", 0.8532, 0.5254, 0.7797], ["Al", 0.9562, 0.586, 0.8704], ["Al", 0.8949, 0.3846, 0.7848], ["O", 0.4891, 0.6552, 0.7081], ["O", 0.3877, 0.7514, 0.9596], ["O", 0.3055, 0.1627, 0.7584], ["O", 0.0279, 0.0037, 0.6644], ["Al", 0.613, 0.1714, 0.7829], ["O", 0.638, 0.8902, 0.6628], ["Al", 0.5488, 0.6321, 0.8002], ["O", 0.3684, 0.5404, 0.8074], ["O", 0.6227, 0.02, 0.7978], ["Al", 0.7438, 0.1095, 0.828], ["Al", 0.4655, 0.5324, 0.734], ["O", 0.0807, 0.4106, 0.8081], ["O", 0.0581, 0.393, 0.9122], ["Al", 0.237, 0.7482, 0.6883], ["O", 0.4041, 0.8586, 0.705], ["O", 0.9904, 0.4685, 0.6621], ["O", 0.7714, 0.2686, 0.8113], ["Al", 0.3895, 0.2327, 0.7922], ["O", 0.8435, 0.5119, 0.7214], ["Al", 0.216, 0.3931, 0.7855], ["O", 0.477, 0.1588, 0.8105], ["Al", 0.6237, 0.4853, 0.8583], ["O", 0.6797, 0.3438, 0.957], ["B", 0.8115, 0.6058, 0.707], ["O", 0.2114, 0.0582, 0.9121], ["Al", 0.6833, 0.5023, 0.7818], ["O", 0.5692, 0.2355, 0.7061], ["O", 0.8857, 0.1514, 0.6582], ["O", 0.5629, 0.0901, 0.6639], ["O", 0.2042, 0.8588, 0.9616], ["Al", 0.1307, 0.3072, 0.8891], ["O", 0.8087, 0.6543, 0.9581], ["Al", 0.8933, 0.7847, 0.8736], ["O", 0.1211, 0.9585, 0.7231], ["O", 0.426, 0.3046, 0.8536], ["Al", 0.2633, 0.7679, 0.9384], ["O", 0.1187, 0.2603, 0.9643], ["Al", 0.945, 0.0709, 0.7793], ["Al", 0.13, 0.1233, 0.9408], ["O", 0.2864, 0.1438, 0.962], ["O", 0.3289, 0.9096, 0.9138], ["O", 0.5164, 0.4827, 0.9602], ["Al", 0.6589, 0.4898, 0.9423], ["B", 0.7995, 0.0296, 0.7287], ["O", 0.7545, 0.632, 0.656], ["Al", 0.9878, 0.2641, 0.9422], ["O", 0.913, 0.7359, 0.703], ["O", 0.1217, 0.1722, 0.8639], ["O", 0.0501, 0.7722, 0.7589], ["O", 0.9009, 0.0997, 0.8144], ["Al", 0.3543, 0.4267, 0.8382], ["O", 0.2018, 0.3048, 0.6594], ["Al", 0.4613, 0.2302, 0.7367], ["B", 0.6408, 0.551, 0.6725], ["Al", 0.3415, 0.3133, 0.6836], ["O", 0.5904, 0.5846, 0.7643], ["O", 0.6195, 0.809, 0.8055], ["O", 0.2864, 0.2964, 0.807], ["B", 0.5474, 0.2194, 0.673], ["O", 0.1403, 0.6347, 0.7171], ["B", 0.1061, 0.4583, 0.8372], ["Al", 0.6636, 0.1743, 0.9435], ["O", 0.4644, 0.6569, 0.9145], ["Al", 0.0402, 0.1728, 0.6826], ["O", 0.3014, 0.3422, 0.9011], ["O", 0.1293, 0.6316, 0.9206], ["Al", 0.9948, 0.6048, 0.7467], ["O", 0.1853, 0.2048, 0.706], ["O", 0.2871, 0.481, 0.749], ["O", 0.0235, 0.4521, 0.9583], ["Al", 0.9519, 0.0615, 0.8491], ["O", 0.4941, 0.0676, 0.9603], ["O", 0.3299, 0.6961, 0.6625], ["Al", 0.4623, 0.5133, 0.9007], ["O", 0.8199, 0.095, 0.8649], ["O", 0.4913, 0.0841, 0.7519], ["O", 0.3972, 0.1938, 0.6659], ["Al", 0.7449, 0.3215, 0.7207], ["Al", 0.8364, 0.8213, 0.9436], ["O", 0.817, 0.1798, 0.9592], ["O", 0.0597, 0.3614, 0.6995], ["Al", 0.4884, 0.7747, 0.6851], ["Al", 0.671, 0.0582, 0.8863], ["O", 0.5871, 0.068, 0.8542], ["B", 0.738, 0.3408, 0.8884], ["O", 0.6539, 0.3302, 0.8648], ["O", 0.4962, 0.5484, 0.8619], ["O", 0.4988, 0.8339, 0.7638], ["Al", 0.3219, 0.0245, 0.9431], ["O", 0.6713, 0.5509, 0.7021], ["O", 0.9108, 0.0703, 0.7109], ["O", 0.501, 0.4831, 0.6626], ["O", 0.8201, 0.2753, 0.6924], ["O", 0.6864, 0.8253, 0.9597], ["Al", 0.5465, 0.8018, 0.9355], ["Al", 0.2828, 0.1901, 0.878], ["B", 0.9579, 0.3697, 0.6828], ["B", 0.0617, 0.8911, 0.7502], ["O", 0.621, 0.5258, 0.8165], ["O", 0.0294, 0.4689, 0.7573], ["O", 0.8386, 0.8178, 0.9065], ["O", 0.3241, 0.0564, 0.8647], ["Al", 0.7193, 0.0808, 0.678], ["Al", 0.1496, 0.1339, 0.7414], ["O", 0.9302, 0.901, 0.8464], ["B", 0.5809, 0.8844, 0.7881], ["O", 0.1922, 0.4254, 0.8552]]}, "structure_after_r2scan": {"lattice_angstrom": [[9.567, 5.524, 0.0], [-9.567, 5.524, 0.0], [0.0, 0.0, 45.129]], "sites_fractional": [["Ga", 0.9973, 0.4954, 0.6219], ["Ga", 0.1653, 0.8326, 0.6242], ["Ga", 0.0031, 0.9993, 0.623], ["Ga", 0.1745, 0.3334, 0.6208], ["Ga", 0.3313, 0.6705, 0.6217], ["Ga", 0.3411, 0.1714, 0.6239], ["Ga", 0.5013, 0.5017, 0.6207], ["Ga", 0.6641, 0.8417, 0.6227], ["Ga", 0.5096, 0.0126, 0.6238], ["Ga", 0.6704, 0.3375, 0.6202], ["Ga", 0.8224, 0.6635, 0.619], ["Ga", 0.8469, 0.169, 0.6189], ["N", 0.1628, 0.6669, 0.6087], ["N", 0.3352, 0.0007, 0.6103], ["N", 0.171, 0.1625, 0.6074], ["N", 0.3358, 0.5057, 0.6078], ["N", 0.4975, 0.8404, 0.608], ["N", 0.5005, 0.3352, 0.6063], ["N", 0.6589, 0.674, 0.606], ["N", 0.8364, 0.9958, 0.607], ["N", 0.677, 0.1711, 0.607], ["N", 0.8359, 0.5025, 0.6067], ["N", 0.9987, 0.8302, 0.609], ["N", 0.0098, 0.3371, 0.6065], ["Ga", 0.1659, 0.6669, 0.5649], ["Ga", 0.3339, 0.0004, 0.5655], ["Ga", 0.1675, 0.1656, 0.5646], ["Ga", 0.3338, 0.501, 0.5644], ["Ga", 0.5001, 0.8347, 0.5648], ["Ga", 0.4993, 0.3331, 0.5639], ["Ga", 0.6647, 0.668, 0.5636], ["Ga", 0.8335, 0.9982, 0.5641], ["Ga", 0.6676, 0.1669, 0.5641], ["Ga", 0.8338, 0.4999, 0.5639], ["Ga", 0.0004, 0.8335, 0.565], ["Ga", 0.0017, 0.3342, 0.5637], ["N", 0.0, 0.5, 0.55], ["N", 0.1667, 0.8333, 0.55], ["N", 0.0, 0.0, 0.55], ["N", 0.1667, 0.3333, 0.55], ["N", 0.3333, 0.6667, 0.55], ["N", 0.3333, 0.1667, 0.55], ["N", 0.5, 0.5, 0.55], ["N", 0.6667, 0.8333, 0.55], ["N", 0.5, 0.0, 0.55], ["N", 0.6667, 0.3333, 0.55], ["N", 0.8333, 0.6667, 0.55], ["N", 0.8333, 0.1667, 0.55], ["Ga", 0.0, 0.5, 0.5066], ["Ga", 0.1667, 0.8333, 0.5066], ["Ga", 0.0, 0.0, 0.5066], ["Ga", 0.1667, 0.3333, 0.5066], ["Ga", 0.3333, 0.6667, 0.5066], ["Ga", 0.3333, 0.1667, 0.5066], ["Ga", 0.5, 0.5, 0.5066], ["Ga", 0.6667, 0.8333, 0.5066], ["Ga", 0.5, 0.0, 0.5066], ["Ga", 0.6667, 0.3333, 0.5066], ["Ga", 0.8333, 0.6667, 0.5066], ["Ga", 0.8333, 0.1667, 0.5066], ["N", 0.1667, 0.6667, 0.4924], ["N", 0.3333, 1.0, 0.4924], ["N", 0.1667, 0.1667, 0.4924], ["N", 0.3333, 0.5, 0.4924], ["N", 0.5, 0.8333, 0.4924], ["N", 0.5, 0.3333, 0.4924], ["N", 0.6667, 0.6667, 0.4924], ["N", 0.8333, 1.0, 0.4924], ["N", 0.6667, 0.1667, 0.4924], ["N", 0.8333, 0.5, 0.4924], ["N", 0.0, 0.8333, 0.4924], ["N", 1.0, 0.3333, 0.4924], ["Ga", 0.1667, 0.6667, 0.4491], ["Ga", 0.3333, 1.0, 0.4491], ["Ga", 0.1667, 0.1667, 0.4491], ["Ga", 0.3333, 0.5, 0.4491], ["Ga", 0.5, 0.8333, 0.4491], ["Ga", 0.5, 0.3333, 0.4491], ["Ga", 0.6667, 0.6667, 0.4491], ["Ga", 0.8333, 1.0, 0.4491], ["Ga", 0.6667, 0.1667, 0.4491], ["Ga", 0.8333, 0.5, 0.4491], ["Ga", 0.0, 0.8333, 0.4491], ["Ga", 1.0, 0.3333, 0.4491], ["N", 0.0, 0.5, 0.4349], ["N", 0.1667, 0.8333, 0.4349], ["N", 0.0, 0.0, 0.4349], ["N", 0.1667, 0.3333, 0.4349], ["N", 0.3333, 0.6667, 0.4349], ["N", 0.3333, 0.1667, 0.4349], ["N", 0.5, 0.5, 0.4349], ["N", 0.6667, 0.8333, 0.4349], ["N", 0.5, 0.0, 0.4349], ["N", 0.6667, 0.3333, 0.4349], ["N", 0.8333, 0.6667, 0.4349], ["N", 0.8333, 0.1667, 0.4349], ["Ga", 0.0, 0.5, 0.3915], ["Ga", 0.1667, 0.8333, 0.3915], ["Ga", 0.0, 0.0, 0.3915], ["Ga", 0.1667, 0.3333, 0.3915], ["Ga", 0.3333, 0.6667, 0.3915], ["Ga", 0.3333, 0.1667, 0.3915], ["Ga", 0.5, 0.5, 0.3915], ["Ga", 0.6667, 0.8333, 0.3915], ["Ga", 0.5, 0.0, 0.3915], ["Ga", 0.6667, 0.3333, 0.3915], ["Ga", 0.8333, 0.6667, 0.3915], ["Ga", 0.8333, 0.1667, 0.3915], ["N", 0.1667, 0.6667, 0.3773], ["N", 0.3333, 1.0, 0.3773], ["N", 0.1667, 0.1667, 0.3773], ["N", 0.3333, 0.5, 0.3773], ["N", 0.5, 0.8333, 0.3773], ["N", 0.5, 0.3333, 0.3773], ["N", 0.6667, 0.6667, 0.3773], ["N", 0.8333, 1.0, 0.3773], ["N", 0.6667, 0.1667, 0.3773], ["N", 0.8333, 0.5, 0.3773], ["N", 0.0, 0.8333, 0.3773], ["N", 1.0, 0.3333, 0.3773], ["H", 0.3333, 1.0, 0.3547], ["H", 0.1667, 0.1667, 0.3547], ["H", 0.3333, 0.5, 0.3547], ["H", 0.5, 0.8333, 0.3547], ["H", 0.6667, 0.6667, 0.3547], ["H", 0.6667, 0.1667, 0.3547], ["H", 0.8333, 0.5, 0.3547], ["H", 0.0, 0.8333, 0.3547], ["H", 1.0, 0.3333, 0.3547], ["Ga", 0.0013, 0.4941, 0.9987], ["Ga", 0.1653, 0.8335, 0.0014], ["Ga", 0.9992, 0.9971, 0.0007], ["Ga", 0.1628, 0.3261, 0.0015], ["Ga", 0.3401, 0.6745, 0.9989], ["Ga", 0.3284, 0.1663, 0.0014], ["Ga", 0.4989, 0.4976, 0.999], ["Ga", 0.6677, 0.8312, 0.0005], ["Ga", 0.4948, 0.0042, 0.9999], ["Ga", 0.6638, 0.3343, 0.9995], ["Ga", 0.8288, 0.6616, 0.9995], ["Ga", 0.8294, 0.165, 0.001], ["N", 0.1667, 0.6638, 0.0127], ["N", 0.3307, 0.9997, 0.0155], ["N", 0.1628, 0.1616, 0.0164], ["N", 0.3311, 0.5011, 0.0123], ["N", 0.5045, 0.8403, 0.0139], ["N", 0.4977, 0.3301, 0.0147], ["N", 0.6652, 0.6647, 0.015], ["N", 0.8329, 1.0, 0.0139], ["N", 0.6643, 0.1677, 0.014], ["N", 0.8357, 0.4983, 0.0129], ["N", 0.9959, 0.8277, 0.0142], ["N", 0.9969, 0.3302, 0.0149], ["Ga", 0.1666, 0.6657, 0.0569], ["Ga", 0.3335, 0.0005, 0.058], ["Ga", 0.1663, 0.1658, 0.0585], ["Ga", 0.3336, 0.5005, 0.0567], ["Ga", 0.5011, 0.8348, 0.0573], ["Ga", 0.4998, 0.3329, 0.0575], ["Ga", 0.6665, 0.6662, 0.0576], ["Ga", 0.8335, 0.0001, 0.0574], ["Ga", 0.6661, 0.1669, 0.0574], ["Ga", 0.834, 0.5, 0.0569], ["Ga", 0.9991, 0.8324, 0.0575], ["Ga", 0.9996, 0.3331, 0.0577], ["N", 0.0, 0.5, 0.0717], ["N", 0.1667, 0.8333, 0.0717], ["N", 0.0, 0.0, 0.0717], ["N", 0.1667, 0.3333, 0.0717], ["N", 0.3333, 0.6667, 0.0717], ["N", 0.3333, 0.1667, 0.0717], ["N", 0.5, 0.5, 0.0717], ["N", 0.6667, 0.8333, 0.0717], ["N", 0.5, 0.0, 0.0717], ["N", 0.6667, 0.3333, 0.0717], ["N", 0.8333, 0.6667, 0.0717], ["N", 0.8333, 0.1667, 0.0717], ["Ga", 0.0, 0.5, 0.1151], ["Ga", 0.1667, 0.8333, 0.1151], ["Ga", 0.0, 0.0, 0.1151], ["Ga", 0.1667, 0.3333, 0.1151], ["Ga", 0.3333, 0.6667, 0.1151], ["Ga", 0.3333, 0.1667, 0.1151], ["Ga", 0.5, 0.5, 0.1151], ["Ga", 0.6667, 0.8333, 0.1151], ["Ga", 0.5, 0.0, 0.1151], ["Ga", 0.6667, 0.3333, 0.1151], ["Ga", 0.8333, 0.6667, 0.1151], ["Ga", 0.8333, 0.1667, 0.1151], ["N", 0.1667, 0.6667, 0.1293], ["N", 0.3333, 1.0, 0.1293], ["N", 0.1667, 0.1667, 0.1293], ["N", 0.3333, 0.5, 0.1293], ["N", 0.5, 0.8333, 0.1293], ["N", 0.5, 0.3333, 0.1293], ["N", 0.6667, 0.6667, 0.1293], ["N", 0.8333, 1.0, 0.1293], ["N", 0.6667, 0.1667, 0.1293], ["N", 0.8333, 0.5, 0.1293], ["N", 0.0, 0.8333, 0.1293], ["N", 1.0, 0.3333, 0.1293], ["Ga", 0.1667, 0.6667, 0.1726], ["Ga", 0.3333, 1.0, 0.1726], ["Ga", 0.1667, 0.1667, 0.1726], ["Ga", 0.3333, 0.5, 0.1726], ["Ga", 0.5, 0.8333, 0.1726], ["Ga", 0.5, 0.3333, 0.1726], ["Ga", 0.6667, 0.6667, 0.1726], ["Ga", 0.8333, 1.0, 0.1726], ["Ga", 0.6667, 0.1667, 0.1726], ["Ga", 0.8333, 0.5, 0.1726], ["Ga", 0.0, 0.8333, 0.1726], ["Ga", 1.0, 0.3333, 0.1726], ["N", 0.0, 0.5, 0.1868], ["N", 0.1667, 0.8333, 0.1868], ["N", 0.0, 0.0, 0.1868], ["N", 0.1667, 0.3333, 0.1868], ["N", 0.3333, 0.6667, 0.1868], ["N", 0.3333, 0.1667, 0.1868], ["N", 0.5, 0.5, 0.1868], ["N", 0.6667, 0.8333, 0.1868], ["N", 0.5, 0.0, 0.1868], ["N", 0.6667, 0.3333, 0.1868], ["N", 0.8333, 0.6667, 0.1868], ["N", 0.8333, 0.1667, 0.1868], ["Ga", 0.0, 0.5, 0.2302], ["Ga", 0.1667, 0.8333, 0.2302], ["Ga", 0.0, 0.0, 0.2302], ["Ga", 0.1667, 0.3333, 0.2302], ["Ga", 0.3333, 0.6667, 0.2302], ["Ga", 0.3333, 0.1667, 0.2302], ["Ga", 0.5, 0.5, 0.2302], ["Ga", 0.6667, 0.8333, 0.2302], ["Ga", 0.5, 0.0, 0.2302], ["Ga", 0.6667, 0.3333, 0.2302], ["Ga", 0.8333, 0.6667, 0.2302], ["Ga", 0.8333, 0.1667, 0.2302], ["N", 0.1667, 0.6667, 0.2444], ["N", 0.3333, 1.0, 0.2444], ["N", 0.1667, 0.1667, 0.2444], ["N", 0.3333, 0.5, 0.2444], ["N", 0.5, 0.8333, 0.2444], ["N", 0.5, 0.3333, 0.2444], ["N", 0.6667, 0.6667, 0.2444], ["N", 0.8333, 1.0, 0.2444], ["N", 0.6667, 0.1667, 0.2444], ["N", 0.8333, 0.5, 0.2444], ["N", 0.0, 0.8333, 0.2444], ["N", 1.0, 0.3333, 0.2444], ["H", 0.3333, 1.0, 0.267], ["H", 0.1667, 0.1667, 0.267], ["H", 0.3333, 0.5, 0.267], ["H", 0.5, 0.8333, 0.267], ["H", 0.6667, 0.6667, 0.267], ["H", 0.6667, 0.1667, 0.267], ["H", 0.8333, 0.5, 0.267], ["H", 0.0, 0.8333, 0.267], ["H", 1.0, 0.3333, 0.267], ["O", 0.7562, 0.2631, 0.7566], ["Al", 0.2048, 0.9114, 0.8878], ["Al", 0.0467, 0.8836, 0.6877], ["O", 0.0812, 0.2242, 0.7652], ["O", 0.8457, 0.444, 0.8969], ["O", 0.7917, 0.9976, 0.7577], ["O", 0.6496, 0.3404, 0.6596], ["O", 0.0452, 0.7638, 0.8794], ["O", 0.0252, 0.9739, 0.7673], ["O", 0.9831, 0.9632, 0.9597], ["O", 0.6706, 0.0102, 0.7158], ["O", 0.6805, 0.2071, 0.9053], ["O", 0.6051, 0.951, 0.9176], ["O", 0.0311, 0.5152, 0.849], ["O", 0.0149, 0.1541, 0.9163], ["O", 0.4299, 0.3665, 0.7189], ["Al", 0.4864, 0.1583, 0.8487], ["O", 0.5959, 0.4729, 0.9054], ["O", 0.8002, 0.6016, 0.8606], ["Al", 0.5012, 0.9441, 0.7363], ["B", 0.0624, 0.4946, 0.9295], ["O", 0.1549, 0.827, 0.6674], ["O", 0.5543, 0.3251, 0.7699], ["Al", 0.1417, 0.4793, 0.7294], ["O", 0.8458, 0.521, 0.7797], ["Al", 0.9447, 0.5771, 0.8705], ["Al", 0.8883, 0.3797, 0.7851], ["O", 0.4855, 0.6519, 0.708], ["O", 0.3824, 0.7464, 0.9596], ["O", 0.3002, 0.1604, 0.7578], ["O", 0.0257, 0.0015, 0.6643], ["Al", 0.6059, 0.1669, 0.7829], ["O", 0.6346, 0.8884, 0.6626], ["Al", 0.5394, 0.6259, 0.8004], ["O", 0.3593, 0.5332, 0.8075], ["O", 0.6162, 0.0156, 0.7976], ["Al", 0.7356, 0.1054, 0.828], ["Al", 0.4592, 0.5297, 0.7342], ["O", 0.0708, 0.4043, 0.808], ["O", 0.049, 0.3854, 0.9122], ["Al", 0.235, 0.7465, 0.6885], ["O", 0.4022, 0.8573, 0.7048], ["O", 0.985, 0.4646, 0.6619], ["O", 0.763, 0.2647, 0.8114], ["Al", 0.382, 0.2273, 0.792], ["O", 0.84, 0.5075, 0.7214], ["Al", 0.2079, 0.3872, 0.7854], ["O", 0.4677, 0.1517, 0.8101], ["Al", 0.6127, 0.477, 0.8583], ["O", 0.6766, 0.344, 0.9574], ["B", 0.8095, 0.6017, 0.7068], ["O", 0.2019, 0.0494, 0.9119], ["Al", 0.6757, 0.4974, 0.7821], ["O", 0.5667, 0.2352, 0.706], ["O", 0.8829, 0.1492, 0.6584], ["O", 0.5614, 0.0901, 0.6636], ["O", 0.2003, 0.8535, 0.9614], ["Al", 0.1194, 0.2976, 0.8888], ["O", 0.8047, 0.6511, 0.958], ["Al", 0.8825, 0.7763, 0.8734], ["O", 0.1137, 0.9545, 0.7234], ["O", 0.415, 0.2956, 0.8536], ["Al", 0.2586, 0.7622, 0.9381], ["O", 0.1119, 0.2548, 0.9641], ["Al", 0.9389, 0.066, 0.7797], ["Al", 0.1239, 0.1179, 0.9404], ["O", 0.2806, 0.138, 0.9616], ["O", 0.3212, 0.903, 0.9133], ["O", 0.5128, 0.4794, 0.9605], ["Al", 0.6543, 0.4878, 0.9421], ["B", 0.7964, 0.0255, 0.7289], ["O", 0.7498, 0.633, 0.6557], ["Al", 0.9803, 0.2569, 0.942], ["O", 0.912, 0.7303, 0.702], ["O", 0.1097, 0.1611, 0.8638], ["O", 0.0455, 0.7685, 0.7593], ["O", 0.8922, 0.0941, 0.8146], ["Al", 0.3449, 0.4187, 0.838], ["O", 0.1987, 0.3032, 0.6595], ["Al", 0.4567, 0.2281, 0.7364], ["B", 0.6378, 0.5507, 0.6726], ["Al", 0.3381, 0.3117, 0.6838], ["O", 0.5824, 0.5796, 0.7647], ["O", 0.6101, 0.8026, 0.8058], ["O", 0.2781, 0.2897, 0.8069], ["B", 0.5455, 0.2196, 0.6731], ["O", 0.1367, 0.6325, 0.717], ["B", 0.094, 0.4486, 0.8372], ["Al", 0.6596, 0.1793, 0.944], ["O", 0.4494, 0.6411, 0.9155], ["Al", 0.0372, 0.1705, 0.6829], ["O", 0.2897, 0.3307, 0.901], ["O", 0.1238, 0.6254, 0.9204], ["Al", 0.9886, 0.6012, 0.7473], ["O", 0.1822, 0.2018, 0.706], ["O", 0.2806, 0.4765, 0.749], ["O", 0.0163, 0.4471, 0.9584], ["Al", 0.9394, 0.0525, 0.8492], ["O", 0.4904, 0.0648, 0.9597], ["O", 0.328, 0.695, 0.6625], ["Al", 0.4504, 0.501, 0.9009], ["O", 0.8116, 0.0911, 0.8651], ["O", 0.4865, 0.081, 0.7514], ["O", 0.3953, 0.1938, 0.6657], ["Al", 0.7413, 0.3176, 0.7212], ["Al", 0.8305, 0.817, 0.9433], ["O", 0.8093, 0.1751, 0.959], ["O", 0.0564, 0.3599, 0.6995], ["Al", 0.4864, 0.7728, 0.6853], ["Al", 0.6594, 0.0486, 0.886], ["O", 0.578, 0.062, 0.854], ["B", 0.726, 0.3321, 0.8884], ["O", 0.6428, 0.322, 0.8648], ["O", 0.485, 0.5389, 0.8622], ["O", 0.4936, 0.8301, 0.7635], ["Al", 0.316, 0.0186, 0.9426], ["O", 0.6695, 0.5491, 0.702], ["O", 0.9089, 0.0671, 0.7113], ["O", 0.4982, 0.4821, 0.6625], ["O", 0.8163, 0.2726, 0.6926], ["O", 0.68, 0.8191, 0.9594], ["Al", 0.5384, 0.7901, 0.9349], ["Al", 0.2714, 0.1801, 0.8774], ["B", 0.954, 0.3673, 0.6829], ["B", 0.0561, 0.887, 0.7506], ["O", 0.6104, 0.5177, 0.8168], ["O", 0.0228, 0.465, 0.7573], ["O", 0.8271, 0.8077, 0.9063], ["O", 0.3128, 0.0466, 0.8641], ["Al", 0.7164, 0.0795, 0.6782], ["Al", 0.1425, 0.1293, 0.7413], ["O", 0.9147, 0.8908, 0.8461], ["B", 0.5733, 0.8793, 0.7882], ["O", 0.1803, 0.4152, 0.8551]]}, "definitions": "The barrier for holes is the channel's valence edge less the insulator's, and that for electrons is the insulator's conduction edge less the channel's. By our own rule, the glass's valence edge passes over one filled level for every 20 anions, which in oxides usually puts it 0.2 to 0.7 eV under the highest, and with nitrogen can put it further. Its conduction edge passes over up to as many empty levels that are spread over fewer than ten atoms.", "run_times": ["r²SCAN and HSE06 on the channel's crystal (4 atoms): 11 s on 16 vCPUs (Intel Xeon).", "melt, quench and vibrations of the glass with PET-MAD, 6 runs (125 atoms): 2,218 to 2,417 s each on 4 vCPUs (AMD EPYC).", "r²SCAN relaxation of the glass in the DFT code, 6 runs (125 atoms): 104 to 280 s each on 16 vCPUs (AMD EPYC).", "levels of the glass in the DFT code, once with HSE06 and twice with dielectric-dependent PBE0, 6 runs (125 atoms): 142 to 406 s each on 16 vCPUs (AMD EPYC, Intel Xeon).", "melt and quench of the insulator on the channel with PET-MAD, 10 runs (302 atoms): 842 to 2,410 s each on 16 vCPUs (AMD EPYC, Intel Xeon).", "r²SCAN relaxation of the stack in the DFT code, 10 runs (392 atoms): 344 to 1,268 s each on 16 vCPUs (AMD EPYC, Intel Xeon)."]}